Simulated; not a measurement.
{"formula": "K2ZnCl2F2", "space_group": "I4/mmm", "property": "band gap", "method": {"name": "HSE06, without phonons or spin–orbit coupling, but for the values that name the coupling", "program": "dft"}, "notes": ["Coordinates of k are in the reciprocal axes of the conventional cell."], "structure": {"cell": {"a": 4.282, "c": 14.925}, "sites": [["K", "4e", 0, 0, 0.3763], ["Zn", "2a", 0, 0, 0], ["Cl", "4e", 0, 0, 0.1585], ["F", "4c", 0, 0.5, 0]], "relaxed_in": "r²SCAN", "starting_structure": "a calculated one, made by putting other elements into a structure from the Materials Project or the Crystallography Open Database and relaxing it with the learned potential PET-OMat"}, "values": {"band_gap_eV": 6.04, "gap_type": "indirect", "valence_top_at": "zone-boundary point k = (0.5, 0.5, 0)", "conduction_bottom_at": "Γ", "least_direct_gap_eV": 6.12, "least_direct_gap_at": "Γ", "band_gap_with_spin_orbit_eV": 6.03}, "ground_state": {"method": "r²SCAN", "program": "dft", "energy_above_hull_meV_per_atom": 16, "band_gap_eV": 4.96, "magnetic_order": "none"}, "notes_on_the_results": {"notes": ["The gap with spin–orbit coupling is HSE06's, less the 0.01 eV that the coupling takes from the gap in r²SCAN on this structure."], "on_the_method": {"known_error": "In our tests on 19 halides to which it gave over 6 eV, HSE06 was 2 eV narrower than the measured gap on average."}}, "run_times": {"this_property": ["HSE06 single point with band energies (7 atoms, 75 k-points, bands at 5 k-points): 7 s on 16 vCPUs (Intel Xeon).", "r²SCAN+SOC single point with band energies (7 atoms, 64 k-points, with a search for the band edges over many further k-points): 10 s on 16 vCPUs (Intel Xeon).", "Together these used 4.5 vCPU-minutes.", "Of these, the runs added for a study of the band edges with spin–orbit coupling (methods run: r²SCAN+SOC) used 2.7 vCPU-minutes.", "A calculation may also rest on runs that weren't added for it."]}}